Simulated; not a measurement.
{"reaction": "Fe(CO)4(OH2) → Fe(CO)3(OH2) + CO", "what": "Loss of CO from aquatetracarbonyliron as a neutral molecule, in the gas", "ligands": {"CO": "carbonyl", "OH2": "aqua"}, "about": "Each species is calculated as one uncharged molecule in vacuum, in its lowest form found, whatever its form in a real solid, liquid or vapour. Molecules are chosen to fill series, and some have never been made.", "series": ["Loss of CO from Fe(CO)4Z (Z neutral) as a neutral molecule, in the gas"], "method": {"program": "The DFT code, in Gaussian basis sets, with all electrons and scalar relativity (X2C).", "structures": "Shapes, conformers and spins were searched with the learned potential OrbMol-v2. The lowest few of each spin were then relaxed in PBE0-D3(BJ), which also gave the harmonic vibrations. That used x2c-TZVPPall on C and H, and the energies' basis on other atoms.", "energies": "Single points on those structures, each with a search for lower electronic states, in x2c-TZVPPall (quadruple zeta from K on) with added diffuse functions, and with no counterpoise correction. Open shells are unrestricted, and so is a singlet where that lowers it. Each species has the spin that is lowest in ωB97M-V, which is the main method. ωB97M(2) is a double hybrid. Its second-order term can fail badly for a partly filled d shell, above all in the first row.", "CCSD(T)": "On restricted Hartree–Fock orbitals, in x2c-TZVPPall, plus MP2's change on going to x2c-QZVPPall with added diffuse functions. Hf to Hg instead have cc-pwCVTZ-PP and cc-pwCVQZ-PP, with core potentials. The valence is correlated, with any shells just under it, and the rest is frozen. It isn't extrapolated to a complete basis.", "thermal_terms": "An ideal gas at 1 bar, of rigid rotors with PBE0-D3(BJ)'s unscaled harmonic vibrations. The entropy of modes under about 100 cm⁻¹ is damped by Grimme's formula. Only one conformer counts, so entropies and free energies of floppy molecules are rough. All the methods share these terms, and the spin–orbit shift.", "charges_and_bond_orders": "Intrinsic charges and spin populations come from the DFT code's own form of intrinsic atomic orbitals, and bond orders are Wiberg–Mayer indices in similar orbitals.", "spin_orbit_coupling": "Only degenerate radicals' first-order lowering is counted, from their PBE0 orbitals, or for a free atom from the DFT code's built-in PBE atom."}, "check_against_measurements": "On 25 measured binding enthalpies of neutral ligands (mostly CO on transition metals, and amines and ethers on group 13), ωB97M-V is off by a mean of 13 kJ/mol (12%), and misses the marks that were set beforehand. Its changes between like molecules are 52% off, and 23 of the 27 clear ones have the right sign. The other methods' mean errors are PBE0-D3(BJ) 14% (a miss), r²SCAN-D4 17% (a miss), ωB97M(2) 27% (a miss), CCSD(T) 9.9% on 18. CCSD(T)'s leaves out 2 cases with a free Cu atom or opposed spins, withheld by a rule made after this check showed that such values can be far off.", "check_of_the_search": "Of 139 random reactions that were searched again, with 2.5 times the effort and other random starts, 0 of 263 species and 2 of 32 saddles came out over 4 kJ/mol lower. The largest fall in a barrier was 41 kJ/mol (13%). The reaction enthalpies moved by a mean of 0.1 kJ/mol (0.04%). That leaves out 1 whose repeat hadn't ended.", "doubts": ["Some of these results are doubtful; see the notes after them."], "products_less_reactants": {"enthalpy_at_298_K_kJ_per_mol": {"ωB97M-V": 85.8, "PBE0-D3(BJ)": 98.7, "r²SCAN-D4": 131.0, "ωB97M(2)": 194.4, "CCSD(T)": 121.7}, "agreement": "The 5 values agree on its sign. They span 109 kJ/mol, or 127% of ωB97M-V's.", "its_parts_kJ_per_mol": {"ωB97M-V electronic energy": 96.2, "spin–orbit shift": 0.0, "PBE0-D3(BJ) zero-point energy": -16.2, "heating to 298 K": 5.8}, "PBE0-D3(BJ)_entropy_at_298_K_J_per_mol_K": 191, "ωB97M-V_Gibbs_energy_at_1_bar_kJ_per_mol": {"298 K": 29, "500 K": -9, "700 K": -46}, "D3(BJ)_dispersion's_part_of_PBE0's_value_kJ_per_mol": 10.1}, "the_broken_bond_in_PBE0-D3(BJ)": {"ligand": "CO", "distances_Å": {"Fe–C": 1.796}, "bond_order": 0.79, "relaxed_force_constant_N_per_m": 263, "ligand's_intrinsic_charge_e": -0.2, "ligand's_Bader_charge_e": -0.23, "electronic_energy_to_part_the_unrelaxed_fragments_kJ_per_mol": 206, "their_relaxation_afterwards_kJ_per_mol": {"the rest": -95, "the ligand": -2}}, "ceilings_on_the_rate": {"method": "A rough ceiling, as no path was searched: the equilibrium constant, times the rate at which the two products would rejoin if every collision of hard spheres 5 Å across did so, and at most kT/h. A barrier to rejoining, a change of spin or the need to line up makes the real rate lower, perhaps by powers of ten. It's the forward rate alone, in the high-pressure limit, so a small molecule at a reactor's pressure can be far slower, and a surface far faster. The rates aren't checked against measurements, and an error of 10 kJ/mol changes one 8-fold at 300 °C. The methods share their entropies, whose error can be tenfold too, and isn't in the spread.", "200 °C": {"log10_of_the_rate_per_s": {"ωB97M-V": 10.3, "PBE0-D3(BJ)": 8.9, "r²SCAN-D4": 5.3, "ωB97M(2)": -1.7, "CCSD(T)": 6.4}, "spread_across_methods_in_powers_of_ten": 12.0, "in_ωB97M-V": {"set_by": "the products' parting", "ΔH_kJ_per_mol": 86, "log10_of_the_prefactor_of_exp(−ΔH/RT)_per_s": 19.8}}, "300 °C": {"log10_of_the_rate_per_s": {"ωB97M-V": 11.9, "PBE0-D3(BJ)": 10.7, "r²SCAN-D4": 7.8, "ωB97M(2)": 2.0, "CCSD(T)": 8.6}, "spread_across_methods_in_powers_of_ten": 9.9, "in_ωB97M-V": {"set_by": "the products' parting", "ΔH_kJ_per_mol": 85, "log10_of_the_prefactor_of_exp(−ΔH/RT)_per_s": 19.7}}, "400 °C": {"log10_of_the_rate_per_s": {"ωB97M-V": 13.0, "PBE0-D3(BJ)": 12.0, "r²SCAN-D4": 9.5, "ωB97M(2)": 4.6, "CCSD(T)": 10.2}, "spread_across_methods_in_powers_of_ten": 8.4, "in_ωB97M-V": {"set_by": "the products' parting", "ΔH_kJ_per_mol": 85, "log10_of_the_prefactor_of_exp(−ΔH/RT)_per_s": 19.6}}}, "species": [{"species": "Fe(CO)4(OH2)", "name": "aquatetracarbonyliron", "formula": "C4H2FeO5", "spin": "singlet", "spins_tried": ["singlet", "triplet"], "starts_relaxed": {"by the learned potential": 29, "by DFT, until clearly higher": 4}, "in_PBE0-D3(BJ)": {"bonds_to_the_centre": [{"ligand": "CO", "count": 3, "distances_Å": {"Fe–C": 1.796}, "bond_order": 0.79, "relaxed_force_constant_N_per_m": 263, "ligand's_intrinsic_charge_e": -0.2}, {"ligand": "CO", "count": 1, "distances_Å": {"Fe–C": 1.748}, "bond_order": 0.96, "relaxed_force_constant_N_per_m": 336, "ligand's_intrinsic_charge_e": -0.09}, {"ligand": "OH2", "count": 1, "distances_Å": {"Fe–O": 2.102}, "bond_order": 0.22, "relaxed_force_constant_N_per_m": 95, "ligand's_intrinsic_charge_e": 0.15}], "angles_degrees": {"C–Fe–C": [89, 90, 117, 121], "C–Fe–O": [90, 91, 180]}, "centre's_charge_e": {"intrinsic": 0.56, "Bader": 0.79}, "dipole_moment_D": 4.31, "highest_filled_level_eV": -6.48, "orbital_gap_eV": 4.34, "zero_point_energy_kJ_per_mol": 157.0, "entropy_at_298_K_J_per_mol_K": 448, "strongest_harmonic_infrared_bands_[cm⁻¹,km/mol]": [[520, 138], [2062, 1467], [2074, 1370], [2091, 647], [2165, 144]], "atoms_Å": "Fe 0.000 0.000 0.000; C 1.770 -0.181 0.244; O 2.897 -0.315 0.367; C 0.146 -0.686 -1.601; O 0.240 -1.132 -2.646; C -0.698 1.486 -0.719; O -1.141 2.423 -1.203; C -1.039 -1.376 0.500; O -1.693 -2.268 0.786; O -0.172 0.820 1.927; H -1.088 1.032 2.123; H 0.314 1.646 1.987"}}, {"species": "Fe(CO)3(OH2)", "name": "aquatricarbonyliron", "formula": "C3H2FeO4", "spin": "triplet", "⟨S²⟩_in_ωB97M-V": 2.098, "spins_tried": ["singlet", "triplet"], "electronic_energies_of_other_low_spins_over_this_one_kJ_per_mol": {"singlet": {"ωB97M-V": 52.5, "PBE0-D3(BJ)": 53.4, "r²SCAN-D4": 34.8, "ωB97M(2)": -52.5}}, "starts_relaxed": {"by the learned potential": 50, "by DFT, until clearly higher": 5}, "in_PBE0-D3(BJ)": {"bonds_to_the_centre": [{"ligand": "CO", "count": 3, "distances_Å": {"Fe–C": 1.816}, "bond_order": 0.87, "relaxed_force_constant_N_per_m": 235, "ligand's_intrinsic_charge_e": -0.26}, {"ligand": "OH2", "count": 1, "distances_Å": {"Fe–O": 2.087}, "bond_order": 0.18, "relaxed_force_constant_N_per_m": 84, "ligand's_intrinsic_charge_e": 0.11}], "angles_degrees": {"C–Fe–C": [98], "C–Fe–O": [115, 118, 124]}, "centre's_charge_e": {"intrinsic": 0.66, "Bader": 0.81}, "centre's_intrinsic_spin_population": 2.08, "dipole_moment_D": 6.49, "highest_filled_level_eV": -5.79, "orbital_gap_eV": 4.11, "zero_point_energy_kJ_per_mol": 127.4, "entropy_at_298_K_J_per_mol_K": 441, "strongest_harmonic_infrared_bands_[cm⁻¹,km/mol]": [[338, 106], [370, 104], [2041, 2941], [2133, 231], [3943, 141]], "atoms_Å": "Fe 0.000 0.000 0.000; C -0.472 1.582 -0.755; O -0.718 2.601 -1.216; C 0.630 0.636 1.585; O 1.056 1.077 2.549; C 1.591 -0.214 -0.847; O 2.607 -0.296 -1.368; O -1.320 -1.610 -0.153; H -2.253 -1.397 -0.227; H -1.118 -2.226 -0.861"}}, {"species": "CO", "name": "carbon monoxide", "formula": "CO", "smiles": "[C-]#[O+]", "spin": "singlet"}], "notes_on_the_results": {"doubts": ["ωB97M-V's reaction energy is 36 kJ/mol below CCSD(T)'s 132 (both electronic), so the main value is unsure.", "The reaction energy by ωB97M(2) lies 63 kJ/mol outside the range of ωB97M-V, PBE0-D3(BJ) and r²SCAN-D4. Either side may be wrong, as where one determinant describes a species badly.", "The methods disagree on the spin of Fe(CO)3(OH2): the singlet is lower in ωB97M(2). Every value is for the triplet.", "CCSD(T) is unsure for Fe(CO)3(OH2), whose T1 diagnostic is 0.052.", "The DFT code warned of Fe(CO)3(OH2) in CCSD(T) (failed full ci check), so that method's value is less sure."]}, "run_times": ["search over shapes, conformers and spins, with the learned potential OrbMol-v2, 3 runs (2 to 12 atoms): 11 to 117 s each on 4 vCPUs (AMD EPYC, Intel Xeon).", "PBE0-D3(BJ) relaxations and vibrations, in the DFT code (12 atoms): 1,058 s on 8 vCPUs (AMD EPYC).", "single points in four functionals, with PBE0's charges and bond orders, in the DFT code (12 atoms): 219 s on 8 vCPUs (AMD EPYC).", "PBE0-D3(BJ) relaxations and vibrations, in the DFT code, 2 runs (2 to 10 atoms): 6 to 2,116 s each on 4 vCPUs (AMD EPYC).", "single points in four functionals, with PBE0's charges and bond orders, in the DFT code, 3 runs (2 to 10 atoms): 9 to 292 s each on 4 vCPUs (AMD EPYC).", "CCSD(T) in a triple-zeta basis, and MP2 in a quadruple-zeta one, in the DFT code, 2 runs (10 to 12 atoms): 560 to 1,167 s each on 16 vCPUs (AMD EPYC, Intel Xeon).", "CCSD(T) in a triple-zeta basis, and MP2 in a quadruple-zeta one, in the DFT code (2 atoms): 3 s on 4 vCPUs (AMD EPYC).", "PBE0-D3(BJ) single points of the two unrelaxed fragments, in the DFT code (10 atoms): 21 s on 4 vCPUs (AMD EPYC)."]}